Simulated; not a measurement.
{"formula": "BaCa3Cu", "space_group": "Pm-3m", "property": "optical response and colour of a metal", "method": {"name": "r²SCAN", "program": "dft", "known_error": "In our tests on 21 metals, its reflectance near 633 nm missed the measured one by 4 percentage points in the median, but by 19 to 28 in copper, TiN and AuAl₂, and in an earlier test by 38 in VN."}, "notes": ["The spectrum is that of independent particles, without local fields or spin–orbit coupling. The free electrons' damping isn't calculated, but taken as 0.1 eV. The transitions between bands are smeared by 0.1 eV, and their lifetimes, which would smooth peaks and dips, are left out.", "A reflectance is a flat surface's at normal incidence, and the colour is that of its mirror reflection in daylight. They and ε are means over polarisations. The film is free-standing and has that mean ε, and the sunlight is AM1.5G. The sphere is far smaller than the wavelength, and a value for a range is a mean over photon energy. The dip is the lowest clear local minimum from 390 to 750 nm, and its place is only rough.", "r²SCAN puts the filled d bands of Cu too high, so any transitions from them begin too low, in a true metal by some tenths of an eV. These are the figures of the magnetic order that is given, and can change much with that order. The plasma energy and colour can be far off if the moments are false.", "The lowest plasmon is taken as the first energy at which ε₁ rises through zero with an ε₂ under 2, or under 5 if that zero is sharp. The strongest peak of energy loss can lie far higher.", "The remaining notes are on the crystal's structure and ground state.", "r²SCAN can give a metal moments that are too large, or that the real one lacks, and can choose the wrong order."], "structure": {"cell": {"a": 5.846}, "sites": [["Ba", "1a", 0, 0, 0], ["Ca", "3c", 0, 0.5, 0.5], ["Cu", "1b", 0.5, 0.5, 0.5]], "relaxed_in": "r²SCAN", "starting_structure": "a calculated one from the Alexandria database"}, "values": {"unscreened_plasma_energy_of_free_electrons_eV": 2.77, "lowest_plasmon_eV": 4.12, "interband_onset_eV": null, "width_of_clear_window_above_plasmon_eV": 0.0, "reflectance_percent": {"450 nm": 59, "550 nm": 50, "633 nm": 59, "650 nm": 61}, "permittivity_at_633_nm": {"ε1": -5.5, "ε2": 6.6}, "dip_in_reflectance": {"wavelength_nm": 410, "reflectance_percent": 36}, "interband_ε2": {"0.5 eV": 28, "0.75 eV": 40, "1 eV": 32, "1.25 eV": 20, "1.5 eV": 12, "2 eV": 6.3, "3 eV": 3.3, "5 eV": 2.7}, "plasmonic_quality_−ε1/ε2_at_633_nm": 0.83, "colour_CIELAB": {"L*": 78, "a*": 0, "b*": -4, "C*": 4}, "sunlight_absorbed_by_an_opaque_piece_percent": 40, "daylight_through_a_10_nm_film_percent": 47, "absorption_of_a_small_sphere_in_water_um2_per_um3": {"400 to 700 nm": 50, "700 to 1350 nm": 8.3}, "mean_interband_ε2_from_800_to_2500_nm": 27}, "ground_state": {"method": "r²SCAN", "program": "dft", "energy_above_hull_meV_per_atom": 41, "magnetic_order": "ferromagnetic"}, "notes_on_the_results": {"notes": ["The mean ε₁ first rises through zero at 0.54 eV, but with an ε₂ of 34 that is too damped to count as a plasmon. The lowest zero that is sharp, or has little loss, is the plasmon at 4.12 eV.", "Up to 8 eV, the mean ε₂ of the transitions between bands has local peaks of 40 at 0.8 eV, 4.0 at 3.2 eV, 3.1 at 5.4 eV and 1.4 at 7.4 eV. It is already over 1 at 0.3 eV, the lowest energy that is looked at, so no onset is given. It is over 1 at the plasmon, so no clear window, in which it would stay under 1, opens there.", "Between 0.5 and 5 eV, a small sphere of it in water absorbs with its most prominent peak at 3.63 eV, where its cross-section for each volume is 117 μm² per μm³ and ε is −2.0 + 2.3i. The sphere's plasmon needs ε₁ near −3.5 and a small ε₂."]}, "run_times": {"this_property": ["r²SCAN single point with independent-particle optics (5 atoms, 500 k-points, 104 bands, k·p interpolation between the k-points, spin-polarised): 87 s on 4 vCPUs (AMD EPYC)."]}}